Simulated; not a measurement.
{"formula": "RbBaPaSe4", "space_group": "I4mm", "property": "refractive index and optical absorption", "method": {"name": "r²SCAN+rVV10 by independent particles, moved to HSE06's gap, without excitons, local fields, phonons or spin–orbit coupling", "program": "dft", "known_error": "In our tests on 54 crystals with direct gaps over 1.2 eV, it missed the refractive index measured below the gap by 3% on average, while Abbe numbers were about a quarter too high, and absorption near the edge was often only half the measured."}, "notes": ["If p, d or f levels of Pa form a band edge, spin–orbit coupling mixes them, which can brighten a weak or forbidden transition, though not one that parity forbids, and can shrink the spread between polarisations. r²SCAN+rVV10 misplaces the f levels of Pa, so the transitions from or to them are unreliable.", "The onsets share the error of HSE06's gap. In our three tests on gaps that end in an empty f level, HSE06 without spin–orbit coupling lay 0 to 1.1 eV above the measured optical gap.", "Coordinates of k are in the reciprocal axes of the conventional cell.", "The remaining notes are on the crystal's structure and ground state.", "Few compounds of Pa have been made, so a missing competing phase is likelier than usual.", "The gap in r²SCAN+rVV10 is typically 20 to 30% too narrow, by our tests.", "With spin–orbit coupling a gap in r²SCAN+rVV10 is usually too narrow, so it needn't be nearer the real one than the gap without."], "caution": "Some of these results are doubtful; see the notes after them.", "values": {"refractive_index_at_long_wavelengths": 2.41, "electronic_permittivity": 5.8, "refractive_index_at_589_nm": 2.8, "refractive_index_at_589_nm_by_polarisation": {"across c": 2.83, "along c": 2.74}, "birefringence_at_long_wavelengths": 0.025, "birefringence_at_589_nm": 0.095, "abbe_number": null, "onset_of_direct_absorption_at_1_per_μm_eV": 2.23, "onset_above_band_gap_eV": 0.66, "onset_of_direct_absorption_at_10_per_μm_eV": 2.5, "direct_absorption_at_589_nm_per_μm": 0.23, "efficiency_of_an_ideal_solar_cell_0.5_μm_thick_by_direct_absorption_percent": 12.3}, "structure": {"cell": {"a": 5.454, "c": 16.551}, "sites": [["Rb", "2a", 0, 0, 0], ["Ba", "2a", 0, 0, 0.2815], ["Pa", "2a", 0, 0, 0.6382], ["Se", "2a", 0, 0, 0.4761], ["Se", "2a", 0, 0, 0.8025], ["Se", "4b", 0, 0.5, 0.1472]], "relaxed_in": "r²SCAN+rVV10", "starting_structure": "a calculated one from the Alexandria database"}, "ground_state": {"method": "r²SCAN+rVV10", "program": "dft", "energy_above_hull_meV_per_atom": 45, "magnetic_order": "none"}, "notes_on_the_results": {"notes": ["Every transition is moved up by 0.71 eV, which makes the least direct gap 2.02 eV, as in HSE06. The band gap in HSE06 is 1.57 eV, and without phonons nothing is absorbed between the two.", "The transition across r²SCAN+rVV10's least direct gap, at the zone-boundary point k = (0.5, 0.5, 0), is weak: its Kane energy 2|p|²/m is 0.03 eV, as a mean over polarisations (0.00 across c and 0.09 along c). That is summed over the 2 transitions within about 0.03 eV of the lowest. The first transition at that point whose mean Kane energy is 1 eV or more lies 0.55 eV higher.", "Some polarisation reaches 1 per μm at 2.22 eV, and at 2.40 eV all of them do, a spread of 0.17 eV. By axis, it is first reached at 2.22 eV across c and 2.40 eV along c.", "Up to 9 eV, the mean ε₂, smoothed by 0.1 eV, has peaks of 5.3 at 2.8 eV, 7.9 at 5.1 eV and 4.7 at 8.6 eV.", "Light of 589 nm lies above the direct gap, so the index there is the real part of a complex one, which we haven't tested and which can change fast with the wavelength. The mean index rises by 0.8169 from 656 to 486 nm, for an Abbe number of 2.2, which doesn't count, since the crystal absorbs at or near those wavelengths.", "Sunlight (AM1.5G) offers 26.4 mA/cm² above the band gap of 1.57 eV, of which a film 500 nm thick on a mirror, with no reflection at its front, absorbs 10.7 by direct transitions. With only the radiative loss of a perfect absorber with that gap, a film's efficiency would be 12.3%. With so indirect a gap a real film also absorbs with a phonon's help, as silicon does, and could be far more efficient.", "Spin–orbit coupling, which is left out, narrows the least direct gap by 0.23 eV, and may move the onsets by as much. The absorption at 589 nm could then be much stronger."]}, "run_times": {"this_property": ["HSE06 single point with band energies (7 atoms, 75 k-points, bands at 5 k-points): 1.7 min on 16 vCPUs (Intel Xeon).", "r²SCAN+rVV10 single point with independent-particle optics (7 atoms, 75 k-points, 108 bands, k·p interpolation between the k-points): 87 s on 4 vCPUs (Intel Xeon).", "r²SCAN+rVV10 single point with independent-particle optics (7 atoms, 75 k-points, 1 k-point for the optics, 30 empty bands): 64 s on 4 vCPUs (Intel Xeon).", "Together these used 37 vCPU-minutes."]}}